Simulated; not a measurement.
{"series": "CoCl2*, on the clean faces of conductors", "what_changes": "the face", "about": "These values are gathered from the members' own records, and the series may have further members that aren't given here. A pair of members is compared in the methods that have both. The methods disagree on it if two put it in opposite orders, each by more than any stated margin, and it's otherwise too close to tell if one is within that margin. Signs are counted likewise. A percentage is null where the mean size is within the margin. Agreement between methods doesn't show that they're right.", "quantities": [{"quantity": "the energy of CoCl2(g) → CoCl2*, in eV", "methods_and_checks": ["Plane-wave PAW DFT. rev-vdW-DF2 made the structures and vibrations, from starts that learned potentials proposed, and r²SCAN+rVV10, optB88-vdW and RPBE are single points on those structures. optB88-vdW is close kin to rev-vdW-DF2, so their agreement shows little, and RPBE has no dispersion, so it binds large fragments too weakly. A star marks what is adsorbed. Each fragment is alone in its cell on a clean face, where a film that grows is crowded and rough. Energies are electronic, with no zero-point energy unless they say so. Against 9 binding energies of H, O and small molecules on Ru, Rh and Ir, derived from measurements, the mean absolute error was 0.33 eV (29% of the mean size) in rev-vdW-DF2, 0.49 (43%) in r²SCAN+rVV10, 0.33 (29%) in optB88-vdW and 0.29 (25%) in RPBE. In rev-vdW-DF2, all of them were too strong. RPBE's error is mostly that of NH₃ and two alkanes, which it binds too weakly or not at all. In rev-vdW-DF2, 7 differences between them of over 0.2 eV (0.61 on average) were 25% off, and 100% had the right sign. So rev-vdW-DF2 missed our pass mark (0.2 eV and 25%, with differences under 50% off and 85% right in sign). Trends between faces are barely tested. No measured case had a halogen, a precursor or a large ligand, or was on Mo or a compound. In all 26 whole reactions that were checked against tabulated enthalpies (of metal halides, carbonyls and RuO₄), all four methods put the way from the gaseous precursor to the film too far uphill, by a mean 1.6 to 1.9 eV a molecule (47% to 57% of the mean size). Their spread doesn't show this error, and how it's shared among the steps is unknown."], "members": [{"member": "Co(0001)", "rev-vdW-DF2": -3.39, "r²SCAN+rVV10": -3.11, "optB88-vdW": -3.31, "RPBE": -1.99}, {"member": "CoAl(110)", "note": "It has a moment, but r²SCAN+rVV10 would make the whole slab a magnet. So that method ran without spin, and its energy includes rev-vdW-DF2's change with spin, of -0.02 eV.", "rev-vdW-DF2": -3.05, "r²SCAN+rVV10": -2.42, "optB88-vdW": -2.95, "RPBE": -1.76}, {"member": "CoSi(100)", "rev-vdW-DF2": -3.98, "r²SCAN+rVV10": -3.44, "optB88-vdW": -3.85, "RPBE": -2.61}, {"member": "CoSi₂(110)", "rev-vdW-DF2": -3.52, "r²SCAN+rVV10": -2.94, "optB88-vdW": -3.4, "RPBE": -2.27}, {"member": "CoSi₂(111)", "rev-vdW-DF2": -3.55, "r²SCAN+rVV10": -2.99, "optB88-vdW": -3.37, "RPBE": -2.37}], "agreement": {"margin": 0.05, "all methods but RPBE": {"on_each_member's_sign": {"agree": 5, "disagree": 0}, "on_each_pair's_order": {"agree": 7, "disagree": 2, "too_close_to_tell": 1}}, "all methods": {"on_each_member's_sign": {"agree": 5, "disagree": 0}, "on_each_pair's_order": {"agree": 7, "disagree": 2, "too_close_to_tell": 1}}, "r²SCAN+rVV10 against rev-vdW-DF2": {"on_each_member's_sign": {"agree": 5, "disagree": 0}, "on_each_pair's_order": {"agree": 7, "disagree": 2, "too_close_to_tell": 1}, "mean_difference": 0.518, "mean_absolute_difference_as_percent_of_the_mean_size": 14.8, "mean_absolute_difference_in_changes_between_members_as_percent_of_their_mean_size": 36.6}, "optB88-vdW against rev-vdW-DF2": {"on_each_member's_sign": {"agree": 5, "disagree": 0}, "on_each_pair's_order": {"agree": 9, "disagree": 0, "too_close_to_tell": 1}, "mean_difference": 0.122, "mean_absolute_difference_as_percent_of_the_mean_size": 3.5, "mean_absolute_difference_in_changes_between_members_as_percent_of_their_mean_size": 11.4}, "RPBE against rev-vdW-DF2": {"on_each_member's_sign": {"agree": 5, "disagree": 0}, "on_each_pair's_order": {"agree": 9, "disagree": 0, "too_close_to_tell": 1}, "mean_difference": 1.3, "mean_absolute_difference_as_percent_of_the_mean_size": 37.1, "mean_absolute_difference_in_changes_between_members_as_percent_of_their_mean_size": 27.7}}}]}